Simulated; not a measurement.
{"material": "Ni(001) on Nb₂O₅(111) (B-type pentoxide structure)", "family": "metal films on oxides and halides", "design": {"metal": "Ni(001)", "substrate": "Nb2O5(111)"}, "interface": "Ni(001) on Nb₂O₅(111) (B-type pentoxide structure)", "metal_structure": "fcc", "model": "A clean film on a clean face, at 0 K. It is strained to a common cell with at least six of its atoms to a layer, and never to a smaller one or a multiple of that, even where the two lattices match, so it usually meets the face at many different sites. The work of adhesion is the work to part them, or twice the metal's surface energy if that is less. The contact angle follows from it by the Young–Dupré equation.", "method": "r²SCAN+rVV10 with PAW at 450 eV, in the DFT code. The learned potential PET-MAD searched for the face's reconstruction and the film's placing, and DFT relaxed the lowest that it found, with the ceramic's lower half held and the film's outer layers rigid. There is no dipole correction. Each material's crystal and surface energy, and an insulator's band edges, were calculated once beforehand, and aren't among this design's timed runs.", "check_against_measurements": {"summary": "The work of adhesion was compared with published wetting, mostly read at second hand (Harding 1970, Ogino 1973, Li 1992, Gladkikh 2015, and others). Nearly all is of liquid drops, whose works were divided by 0.78, the median ratio of the liquids' measured tensions to the calculated surface energies. On 46 pairs, changes were 0.73 J/m² off, against 0.84 for predicting none, but changes of substrate alone were no better than predicting none, and Fe, Co and Ni on silica came out about 1 J/m² too low. So the least change is supported only for a change of metal. A single contact angle, fitted to all pairs, does better, at 0.60. Pairs that reacted in the laboratory were left out, though some are allowed here, such as Ti on MgO. The angle was not scored, and the height and the barrier are unchecked. Three pairs that were found later, on Y₂O₃ and BaTiO₃, were missed by 0.4 to 0.6 J/m², and leave those figures nearly as they are. Only 16 of the listed crystals were compared, so the rest are unchecked, as are films of Sb, Bi and compounds.", "properties": {"work of adhesion": {"bar": "missed, with an error in a change of 0.73 J/m² where at most 0.45 was allowed, and 73% of signs right where 80% were needed", "least_change_taken_as_resolved": "0.8 J/m²"}}, "failed": {"a work of adhesion's change between two substrates": "an error in a change of 0.68 J/m², against a bar of 0.45 and 0.60 for predicting no change"}}, "warnings": ["A barrier below about 1 eV may be no barrier at all, since r²SCAN's Fermi level stops near its own conduction edge, which lies up to 0.8 eV below HSE06's.", "The pair was screened for reactions by a potential with no spin, which can miss this metal's.", "There is no Hubbard U, and no spin unless the metal is a magnet, so electrons that pass to the oxide's cations are poorly described."], "work_of_adhesion_J_per_m2": 1.52, "work_to_part_J_per_m2": 1.52, "work_to_part_before_sides_relax_J_per_m2": 2.32, "work_to_part_by_PET_MAD_J_per_m2": 1.21, "given_back_as_sides_relax_J_per_m2": {"film": 0.19, "ceramic": 0.62}, "contact_angle_degrees": 119, "metal_surface_energy_J_per_m2": 2.91, "ceramic_surface_energy_mean_of_both_faces_J_per_m2": 0.99, "first_layer_above_highest_ceramic_atom_angstrom": 1.45, "first_layer_to_nearest_ceramic_atom": {"Ni–O": {"least_angstrom": 1.89, "mean_angstrom": 2.19, "film_atoms": 17, "film_atoms_near_the_least": 13, "near_means_within_angstrom": 0.35}, "Ni–Nb": {"least_angstrom": 2.51, "mean_angstrom": 3.06, "film_atoms": 17, "film_atoms_near_the_least": 6, "near_means_within_angstrom": 0.35}}, "in_the_top_angstrom_of_a_cell_of_the_bare_face": "5 O and 2 Nb", "area_angstrom2": 100.8, "film_principal_strains": [0.0361, -0.0477], "angle_as_laid_between_film_shortest_in_plane_bond_and_face_shortest_repeat_degrees": 20.1, "k_mesh": [4, 2, 1], "electron_barrier_with_HSE06_edges_eV": 0.5, "ceramic_HSE06_gap_on_its_mesh_eV": 4.18, "barrier_range_over_the_middle_atoms_eV": 0.38, "barrier_definition": "The bulk's HSE06 conduction edge, lined up on the electrostatic potential at the slab's middle atoms, less the slab's r²SCAN+rVV10 Fermi level. The range is the span of those atoms' line-ups. That span is between single sites of a thin, relaxed slab, and isn't the mean's error. In 173 test designs the innermost atoms alone moved the mean by at most about 0.25 eV.", "bulk_HSE06_and_r2SCAN_edges_seconds_on_16_CPUs": 34, "crystals": ["Nb₂O₅ is indexed in C2/c, with a = 12.775 Å, b = 4.868 Å, c = 5.549 Å, β = 105.1°, as DFT relaxed it. It started from the Crystallography Open Database's entry 1528678, which PET-MAD relaxed first."], "structure_relaxed_by_PET_MAD": {"cell_angstrom": [[-0.386, 7.371, 0.0], [-13.671, 0.0, 0.0], [0.0, 0.0, 27.146]], "elements": ["O", "O", "O", "O", "O", "O", "O", "O", "Nb", "Nb", "Nb", "Nb", "O", "O", "O", "O", "Nb", "Nb", "Nb", "Nb", "O", "O", "O", "O", "O", "O", "O", "O", "O", "O", "O", "O", "O", "O", "O", "O", "Nb", "Nb", "Nb", "Nb", "O", "O", "O", "O", "Nb", "Nb", "Nb", "Nb", "O", "O", "O", "O", "O", "O", "O", "O", "O", "O", "O", "O", "O", "O", "O", "O", "Nb", "Nb", "Nb", "Nb", "O", "O", "O", "O", "Nb", "Nb", "Nb", "Nb", "O", "O", "O", "O", "O", "O", "O", "O", "Ni", "Ni", "Ni", "Ni", "Ni", "Ni", "Ni", "Ni", "Ni", "Ni", "Ni", "Ni", "Ni", "Ni", "Ni", "Ni", "Ni", "Ni", "Ni", "Ni", "Ni", "Ni", "Ni", "Ni", "Ni", "Ni", "Ni", "Ni", "Ni", "Ni", "Ni", "Ni", "Ni", "Ni", "Ni", "Ni", "Ni", "Ni", "Ni", "Ni", "Ni", "Ni", "Ni", "Ni", "Ni", "Ni", "Ni", "Ni", "Ni", "Ni", "Ni", "Ni", "Ni", "Ni", "Ni", "Ni", "Ni", "Ni", "Ni", "Ni", "Ni", "Ni", "Ni", "Ni", "Ni", "Ni", "Ni", "Ni"], "positions_angstrom": [[-4.258, 1.034, 5.5], [-11.094, 1.034, 5.5], [-13.674, 7.089, 5.932], [-6.838, 7.089, 5.932], [-6.268, 2.934, 6.226], [-13.104, 2.934, 6.226], [-2.388, 2.813, 6.386], [-9.224, 2.813, 6.386], [-4.377, 2.632, 6.434], [-11.212, 2.632, 6.434], [-4.729, 6.618, 6.453], [-11.564, 6.618, 6.453], [-4.43, 4.895, 5.97], [-11.265, 4.895, 5.97], [-1.076, 5.018, 7.196], [-7.912, 5.018, 7.196], [-0.902, 3.211, 7.415], [-7.738, 3.211, 7.415], [-1.027, 6.946, 7.417], [-7.863, 6.946, 7.417], [-2.923, 7.046, 7.075], [-9.759, 7.046, 7.075], [-5.725, 6.429, 7.998], [-12.56, 6.429, 7.998], [-4.505, 2.026, 8.12], [-11.34, 2.026, 8.12], [-0.257, 1.318, 8.31], [-7.093, 1.318, 8.31], [-6.296, 3.811, 9.027], [-13.131, 3.811, 9.027], [-2.051, 3.158, 9.089], [-8.887, 3.158, 9.089], [-1.093, 6.174, 9.51], [-7.928, 6.174, 9.51], [-3.977, 5.498, 9.834], [-10.812, 5.498, 9.834], [-5.89, 5.501, 9.843], [-12.725, 5.501, 9.843], [-5.727, 1.869, 9.9], [-12.562, 1.869, 9.9], [-5.386, 0.139, 10.266], [-12.221, 0.139, 10.266], [-2.51, 0.739, 10.394], [-9.345, 0.739, 10.394], [-2.546, 6.367, 10.735], [-9.392, 6.366, 10.761], [-2.378, 2.716, 10.784], [-9.222, 2.726, 10.781], [-4.3, 2.702, 10.864], [-11.131, 2.742, 10.834], [-0.379, 2.104, 11.146], [-7.195, 2.095, 11.171], [-6.213, 5.089, 11.611], [-13.07, 5.044, 11.606], [-1.979, 4.402, 11.69], [-8.786, 4.444, 11.646], [-1.221, 6.903, 12.315], [-8.059, 6.953, 12.377], [-3.822, 6.316, 12.367], [-10.613, 6.248, 12.474], [-2.41, 1.809, 13.014], [-9.254, 1.953, 12.86], [-5.339, 1.162, 13.484], [-12.178, 1.244, 13.086], [-0.458, 1.197, 13.184], [-7.226, 1.283, 13.187], [-0.564, 4.926, 13.199], [-7.427, 4.982, 13.164], [-0.286, 3.196, 13.691], [-7.03, 3.262, 13.535], [-4.221, 3.745, 14.211], [-11.217, 3.734, 14.317], [-3.807, 1.899, 14.318], [-10.738, 1.921, 14.002], [-4.06, 5.696, 14.031], [-10.875, 5.726, 14.192], [-6.069, 5.793, 14.315], [-12.878, 5.809, 14.309], [-2.084, 5.274, 14.366], [-8.968, 5.17, 14.394], [-0.517, 0.668, 14.941], [-7.755, 1.148, 14.956], [-3.665, 7.329, 15.013], [-10.72, 7.592, 14.94], [-8.772, 9.733, 16.359], [-7.739, 7.568, 16.497], [-6.581, 5.515, 16.193], [-6.541, 10.592, 16.485], [-11.092, 8.906, 16.468], [-10.255, 6.663, 16.542], [-9.329, 12.058, 16.239], [-14.3, 10.39, 16.443], [-13.425, 8.151, 16.432], [-12.87, 5.751, 16.248], [-11.845, 11.141, 16.264], [-16.708, 9.5, 16.567], [-15.803, 7.348, 16.334], [-15.356, 4.911, 16.203], [-5.376, 8.606, 16.614], [-18.112, 6.418, 16.538], [-18.044, 11.369, 16.208], [-8.004, 11.362, 18.132], [-7.107, 9.159, 18.221], [-6.183, 6.973, 18.183], [-5.255, 4.84, 18.142], [-10.289, 10.501, 18.085], [-9.461, 8.289, 18.2], [-8.532, 6.116, 18.161], [-13.622, 11.804, 18.158], [-12.663, 9.652, 18.142], [-11.931, 7.37, 18.144], [-10.917, 5.22, 18.164], [-15.967, 10.974, 18.178], [-15.042, 8.778, 18.178], [-14.276, 6.529, 18.092], [-18.368, 10.092, 18.233], [-17.403, 7.9, 18.232], [-16.566, 5.689, 18.154], [-8.718, 9.824, 19.913], [-7.801, 7.656, 19.913], [-6.883, 5.488, 19.913], [-6.351, 10.691, 19.913], [-11.086, 8.956, 19.913], [-10.168, 6.788, 19.913], [-9.636, 11.992, 19.913], [-14.37, 10.257, 19.913], [-13.453, 8.089, 19.913], [-12.535, 5.921, 19.913], [-12.003, 11.125, 19.913], [-16.737, 9.39, 19.913], [-15.82, 7.222, 19.913], [-14.902, 5.054, 19.913], [-5.434, 8.523, 19.913], [-18.187, 6.355, 19.913], [-17.655, 11.558, 19.913], [-7.994, 11.341, 21.646], [-7.076, 9.173, 21.646], [-6.158, 7.005, 21.646], [-5.241, 4.837, 21.646], [-10.361, 10.474, 21.646], [-9.443, 8.306, 21.646], [-8.526, 6.138, 21.646], [-13.646, 11.775, 21.646], [-12.728, 9.607, 21.646], [-11.81, 7.439, 21.646], [-10.892, 5.271, 21.646], [-16.013, 10.908, 21.646], [-15.095, 8.74, 21.646], [-14.177, 6.572, 21.646], [-18.38, 10.041, 21.646], [-17.462, 7.873, 21.646], [-16.544, 5.704, 21.646]]}, "structure_relaxed_by_DFT": {"cell_angstrom": [[-0.386, 7.371, 0.0], [-13.671, 0.0, 0.0], [0.0, 0.0, 27.146]], "elements": ["O", "O", "O", "O", "O", "O", "O", "O", "Nb", "Nb", "Nb", "Nb", "O", "O", "O", "O", "Nb", "Nb", "Nb", "Nb", "O", "O", "O", "O", "O", "O", "O", "O", "O", "O", "O", "O", "O", "O", "O", "O", "Nb", "Nb", "Nb", "Nb", "O", "O", "O", "O", "Nb", "Nb", "Nb", "Nb", "O", "O", "O", "O", "O", "O", "O", "O", "O", "O", "O", "O", "O", "O", "O", "O", "Nb", "Nb", "Nb", "Nb", "O", "O", "O", "O", "Nb", "Nb", "Nb", "Nb", "O", "O", "O", "O", "O", "O", "O", "O", "Ni", "Ni", "Ni", "Ni", "Ni", "Ni", "Ni", "Ni", "Ni", "Ni", "Ni", "Ni", "Ni", "Ni", "Ni", "Ni", "Ni", "Ni", "Ni", "Ni", "Ni", "Ni", "Ni", "Ni", "Ni", "Ni", "Ni", "Ni", "Ni", "Ni", "Ni", "Ni", "Ni", "Ni", "Ni", "Ni", "Ni", "Ni", "Ni", "Ni", "Ni", "Ni", "Ni", "Ni", "Ni", "Ni", "Ni", "Ni", "Ni", "Ni", "Ni", "Ni", "Ni", "Ni", "Ni", "Ni", "Ni", "Ni", "Ni", "Ni", "Ni", "Ni", "Ni", "Ni", "Ni", "Ni", "Ni", "Ni"], "positions_angstrom": [[-4.258, 1.034, 5.5], [-11.094, 1.034, 5.5], [-13.674, 7.089, 5.932], [-6.838, 7.089, 5.932], [-6.268, 2.934, 6.226], [-13.104, 2.934, 6.226], [-2.388, 2.813, 6.386], [-9.224, 2.813, 6.386], [-4.377, 2.632, 6.434], [-11.212, 2.632, 6.434], [-4.729, 6.618, 6.453], [-11.564, 6.618, 6.453], [-4.43, 4.895, 5.97], [-11.265, 4.895, 5.97], [-1.076, 5.018, 7.196], [-7.912, 5.018, 7.196], [-0.902, 3.211, 7.415], [-7.738, 3.211, 7.415], [-1.027, 6.946, 7.417], [-7.863, 6.946, 7.417], [-2.923, 7.046, 7.075], [-9.759, 7.046, 7.075], [-5.725, 6.429, 7.998], [-12.56, 6.429, 7.998], [-4.505, 2.026, 8.12], [-11.34, 2.026, 8.12], [-0.257, 1.318, 8.31], [-7.093, 1.318, 8.31], [-6.296, 3.811, 9.027], [-13.131, 3.811, 9.027], [-2.051, 3.158, 9.089], [-8.887, 3.158, 9.089], [-1.093, 6.174, 9.51], [-7.928, 6.174, 9.51], [-3.977, 5.498, 9.834], [-10.812, 5.498, 9.834], [-5.89, 5.501, 9.843], [-12.725, 5.501, 9.843], [-5.727, 1.869, 9.9], [-12.562, 1.869, 9.9], [-5.386, 0.139, 10.266], [-12.221, 0.139, 10.266], [-2.51, 0.739, 10.394], [-9.345, 0.739, 10.394], [-2.545, 6.373, 10.755], [-9.397, 6.368, 10.782], [-2.383, 2.726, 10.806], [-9.226, 2.724, 10.795], [-4.307, 2.716, 10.853], [-11.14, 2.748, 10.83], [-0.372, 2.115, 11.11], [-7.193, 2.098, 11.132], [-6.196, 5.095, 11.593], [-13.071, 5.052, 11.587], [-1.98, 4.4, 11.668], [-8.774, 4.434, 11.61], [-1.217, 6.897, 12.287], [-8.054, 6.933, 12.357], [-3.812, 6.323, 12.339], [-10.603, 6.247, 12.414], [-2.395, 1.83, 12.934], [-9.235, 1.983, 12.833], [-5.342, 1.125, 13.464], [-12.182, 1.246, 13.078], [-0.45, 1.213, 13.162], [-7.218, 1.275, 13.172], [-0.576, 4.951, 13.225], [-7.448, 4.966, 13.166], [-0.288, 3.202, 13.661], [-6.98, 3.257, 13.496], [-4.205, 3.757, 14.177], [-11.263, 3.73, 14.282], [-3.807, 1.91, 14.273], [-10.729, 1.928, 14.001], [-4.116, 5.705, 14.005], [-10.89, 5.703, 14.147], [-6.102, 5.83, 14.263], [-12.883, 5.846, 14.275], [-2.094, 5.287, 14.33], [-8.995, 5.094, 14.324], [-0.54, 0.652, 14.89], [-7.759, 1.156, 14.915], [-3.651, 7.33, 14.937], [-10.684, 7.55, 14.833], [-8.8, 9.742, 16.353], [-7.784, 7.535, 16.487], [-6.58, 5.523, 16.171], [-6.54, 10.621, 16.498], [-11.123, 8.928, 16.487], [-10.234, 6.697, 16.504], [-9.388, 12.043, 16.229], [-14.354, 10.384, 16.462], [-13.423, 8.16, 16.425], [-12.849, 5.785, 16.258], [-11.932, 11.126, 16.286], [-16.759, 9.509, 16.55], [-15.796, 7.348, 16.304], [-15.303, 4.947, 16.208], [-5.396, 8.599, 16.568], [-18.12, 6.431, 16.53], [-18.022, 11.44, 16.235], [-8.017, 11.356, 18.124], [-7.138, 9.151, 18.19], [-6.197, 6.983, 18.174], [-5.266, 4.85, 18.145], [-10.316, 10.502, 18.098], [-9.486, 8.29, 18.185], [-8.561, 6.112, 18.167], [-13.644, 11.798, 18.155], [-12.704, 9.641, 18.151], [-11.929, 7.38, 18.139], [-10.936, 5.237, 18.146], [-15.999, 10.968, 18.18], [-15.082, 8.775, 18.16], [-14.269, 6.542, 18.09], [-18.413, 10.084, 18.213], [-17.422, 7.915, 18.213], [-16.564, 5.706, 18.15], [-8.739, 9.827, 19.924], [-7.821, 7.659, 19.924], [-6.904, 5.491, 19.924], [-6.372, 10.694, 19.924], [-11.106, 8.96, 19.924], [-10.188, 6.792, 19.924], [-9.657, 11.995, 19.924], [-14.391, 10.261, 19.924], [-13.473, 8.093, 19.924], [-12.555, 5.925, 19.924], [-12.024, 11.128, 19.924], [-16.758, 9.393, 19.924], [-15.84, 7.225, 19.924], [-14.922, 5.057, 19.924], [-5.454, 8.526, 19.924], [-18.207, 6.358, 19.924], [-17.676, 11.562, 19.924], [-8.014, 11.345, 21.657], [-7.097, 9.177, 21.657], [-6.179, 7.009, 21.657], [-5.261, 4.841, 21.657], [-10.381, 10.478, 21.657], [-9.464, 8.31, 21.657], [-8.546, 6.141, 21.657], [-13.666, 11.778, 21.657], [-12.748, 9.61, 21.657], [-11.831, 7.442, 21.657], [-10.913, 5.274, 21.657], [-16.033, 10.911, 21.657], [-15.116, 8.743, 21.657], [-14.198, 6.575, 21.657], [-18.4, 10.044, 21.657], [-17.482, 7.876, 21.657], [-16.565, 5.708, 21.657]]}, "run_times": ["search of a film's placings with PET-MAD (152 atoms): 143 s on 16 vCPUs (Intel Xeon).", "r²SCAN+rVV10 relaxation of a slab (152 atoms): 584 s on 60 vCPUs (AMD EPYC).", "r²SCAN+rVV10 relaxation of a slab, 4 runs (68 to 84 atoms): 159 to 2,240 s each on 16 vCPUs (AMD EPYC, Intel Xeon).", "r²SCAN+rVV10 levels of a slab (152 atoms): 247 s on 60 vCPUs (AMD EPYC)."]}